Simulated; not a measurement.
{"formula": "BaGdO3", "space_group": "Imma", "property": "magnetic moments under pressure", "method": {"name": "r²SCAN, from cells of slightly less and more volume with the shape and atoms relaxed, at 0 K", "program": "dft", "known_error": "In our tests of r²SCAN on three strongly magnetic metals, the net moment's fall with pressure was within 12% of the measured one in two of them, but three times too small in YFe₂, and in 29 crystals whose d ln m/d ln V was 1 or more, another meta-GGA found no magnetic order in half, and typically differed by a factor of two in the rest."}, "notes": ["The remaining notes are on the crystal's structure and ground state.", "Without a U, r²SCAN can turn an insulating oxide or halide with moments into a metal.", "r²SCAN can choose the wrong magnetic order in a metal."], "caution": "Some of these results are doubtful; see the notes after them.", "structure": {"cell": {"a": 6.159, "b": 8.713, "c": 6.236}, "sites": [["Ba", "4e", 0, 0.25, 0.4918], ["Gd", "4a", 0, 0, 0], ["O", "4e", 0, 0.25, 0.9237], ["O", "8g", 0.25, 0.0431, 0.25]], "relaxed_in": "r²SCAN", "starting_structure": "a guess, made by putting other elements into another crystal's structure, and relaxing or resizing it with learned potentials"}, "values": {"log_moment_slope_with_log_volume": 0.24, "hydrostatic_bulk_modulus_GPa": 103}, "ground_state": {"method": "r²SCAN", "program": "dft", "energy_above_hull_meV_per_atom": 121, "magnetic_order": "ferromagnetic"}, "notes_on_the_results": {"notes": ["With 2% less and more volume (steps of 0.02 in ln V), and the shape and atoms relaxed, in the same magnetic order, the pressure changes by +2.15 and −1.95 GPa, which is a bulk modulus of 103 GPa. Each 1% of volume changes a by 0.37%, b by 0.39% and c by 0.25%.", "The integral of the spin density's size, which is 1.54 μB per atom, changes by −0.47% when squeezed and by +0.48% when stretched, so d ln m/d ln V is 0.24. The net moment doesn't change.", "Its elastic constants didn't settle whether the structure is mechanically stable, and these results are for it with its symmetry kept."]}, "run_times": {"this_property": ["r²SCAN relaxation in a fixed cell, 6 runs (10 atoms, 8×8×8 k-mesh, spin-polarised): from 18 s (1 step) to 42 s (4 steps) on 16 vCPUs (AMD EPYC), summing to 3.0 min."]}}